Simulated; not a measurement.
{"formula": "Y2TiAl3", "space_group": "R-3m", "property": "electric field gradients and quadrupole couplings", "method": {"name": "r²SCAN", "program": "dft", "known_error": "In our tests on 74 crystals, none a known magnet or with a U, 83 quadrupole couplings lay typically 10% from the measured ones, but small ones can be far off, and in four salts with nearly degenerate d orbitals Fe's Mössbauer splittings were mostly 1.6 to 3 times too large."}, "notes": ["The gradients are for atoms at rest. Vzz is the tensor's principal value of largest size. A coupling is the size of eQVzz/h, for the isotope's tabulated quadrupole moment Q (Stone, IAEA, INDC(NDS)-0833, 2021).", "The gradients are those of the magnetic state, whose order, uneven filling of the orbitals or slight distortion can give a site a gradient or an asymmetry that the structure's symmetry forbids. Where it makes a site's atoms differ, the largest is given. An NQR line leaves out the hyperfine field of that order, which would split it."], "caution": "Some of these results are doubtful; see the notes after them.", "structure": {"cell": {"a": 5.674, "c": 13.544}, "sites": [["Y", "6c", 0, 0, 0.372], ["Ti", "3a", 0, 0, 0], ["Al", "9d", 0.5, 0, 0.5]], "relaxed_in": "r²SCAN", "starting_structure": "a calculated one from the Alexandria database"}, "values": {"sites": {"Y": {"Vzz_1e21_V_per_m2": 6.61, "asymmetry": 0.0}, "Ti": {"Vzz_1e21_V_per_m2": -1.34, "asymmetry": 0.0, "isotope": "49Ti", "quadrupole_coupling_size_MHz": 7.98, "highest_NQR_line_MHz": 1.71}, "Al": {"Vzz_1e21_V_per_m2": -3.0, "asymmetry": 0.03, "Vzz_axis": "at 18° to its shortest bond (to Ti)", "isotope": "27Al", "quadrupole_coupling_size_MHz": 10.6, "highest_NQR_line_MHz": 3.19}}}, "ground_state": {"method": "r²SCAN", "program": "dft", "energy_above_hull_meV_per_atom": 0, "magnetic_order": "antiferromagnetic"}, "notes_on_the_results": {"notes": ["Among the atoms of Al, Vzz lies along 3 different directions.", "By Löwdin's projections, Al's p orbital along the axis of Vzz holds 0.99 electrons, and the two across it 0.76 each on average. These counts move charge from anions to cations, so they compare only between sites with like neighbours, and to about 0.03 electron. In our tests such counts followed large changes of a gradient, but not always those of about 10%.", "At Y and Ti, a coarser mesh of k-points may change the gradient by up to a quarter, or by 0.04 × 10²¹ V/m² where it is small.", "The remaining notes are on the crystal's structure and ground state.", "Only some starts reach its moments, and DFT often gives such a metal moments that the real one lacks, so this one's may not be real."]}, "run_times": {"this_property": ["r²SCAN single point with electric field gradients, 2 runs (12 atoms, spin-polarised): 22 s (392 k-points) and 40 s (864 k-points) on 16 vCPUs (AMD EPYC).", "r²SCAN single point (12 atoms, 392 k-points, spin-polarised): 26 s on 16 vCPUs (AMD EPYC).", "Together these used 23 vCPU-minutes."]}}